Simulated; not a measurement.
{"formula": "Sc4Co4Ga", "space_group": "C2/m", "property": "plasma frequency and Fermi velocity", "method": {"name": "r²SCAN", "program": "The DFT code and BoltzTraP2 26.3.1", "known_error": "In our tests on 28 metals, its plasma frequencies missed the measured ones by 13% in the median and were mostly too high, most of all in the magnets Fe and FeSn, at 1.7 and 2.6 times the measured."}, "notes": ["BoltzTraP2 interpolated the bands from 2874 irreducible k-points. The sums over the Fermi surface are at 300 K, without spin–orbit coupling. The plasma frequency is Drude's, unscreened. All electrons are taken to have one mean free path λ, which isn't calculated. Correlations that make electrons heavier are left out.", "These are the figures of the magnetic order that is given, and can change much with that order.", "The remaining notes are on the crystal's structure and ground state.", "r²SCAN puts the magnetic metals Cr, Fe and Co too low in energy beside many of their compounds, so one that has been made can seem unstable, most of all where that element is among its competing phases.", "r²SCAN can give a metal moments that are too large, or that the real one lacks, and can choose the wrong order."], "values": {"plasma_frequency_eV": 1.69, "rms_fermi_velocity_1e5_m_per_s": 1.59, "resistivity_times_mean_free_path_1e-16_ohm_m2": 30.2, "lowest_plasma_frequency_eV": 1.43, "highest_plasma_frequency_eV": 1.92, "resistivity_times_mean_free_path_along_best_axis_1e-16_ohm_m2": 24.9, "resistivity_times_mean_free_path_along_worst_axis_1e-16_ohm_m2": 38.6}, "structure": {"cell": {"a": 9.293, "b": 4.019, "c": 8.397, "beta": 110.35}, "sites": [["Sc", "4i", 0.1126, 0, 0.3834], ["Sc", "4i", 0.2485, 0, 0.8408], ["Co", "4i", 0.4059, 0, 0.3794], ["Co", "4i", 0.4597, 0, 0.1452], ["Ga", "2a", 0, 0, 0]], "relaxed_in": "r²SCAN", "starting_structure": "a guess, made by putting other elements into another crystal's structure, and relaxing or resizing it with learned potentials"}, "ground_state": {"method": "r²SCAN", "program": "dft", "energy_above_hull_meV_per_atom": 119, "magnetic_order": "antiferromagnetic"}, "notes_on_the_results": {"notes": ["The plasma frequency is 1.92 eV along b, 1.67 normal to the bc plane and 1.43 along c, with a root mean square of 1.69. On their own k-mesh, these sums have 0.70 states per eV and atom at the Fermi level.", "The resistivity times λ is 24.9 × 10⁻¹⁶ Ω m² along b, 30.1 normal to the bc plane and 38.6 along c, with a harmonic mean of 30.2."]}, "run_times": {"this_property": ["r²SCAN single point with band energies, 16 runs (18 atoms, 360 k-points, spin-polarised): from 73 s to 2.1 min (both of those: bands at 359 k-points) on 16 vCPUs (AMD EPYC), summing to 29 min.", "BoltzTraP2, band interpolation and Boltzmann transport, 4 runs (18 atoms, 20 bands): from 5 s (136 irreducible k-points) to 42 s (2,874 irreducible k-points) on 4 vCPUs (AMD EPYC), summing to 61 s.", "Together these used 7.8 vCPU-hours."]}}